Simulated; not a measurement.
{"material": "NiPdTe", "space_group": "Pnma (62)", "method": "Plane-wave PAW DFT in our DFT code, on a perfect, fully ordered crystal, which may really be disordered, or stable only at another pressure or temperature. The main method, r²SCAN, relaxed it at 0 K within its space group, and searched its primitive cell for a lower electronic or magnetic state. Its Fermi surface is in r²SCAN, PBEsol, LAK (the meta-GGA of Lebeda, Aschebrock and Kümmel), HSE06 and r²SCAN with spin–orbit coupling, all from that structure and any moments, with no further search. Spin–orbit coupling is left out unless it's named. The interpolated bands were cut into sheets at a row of energies, for a thermal mean at 295 K, and Chambers's formula was summed over the electrons' semiclassical orbits on them, without magnetic breakdown. Except in any section on phonons, the scattering isn't calculated. Every state is assumed to have either the same mean free path λ or the same relaxation time, whose size then cancels from the weak-field Hall coefficient. In r²SCAN, PBEsol, LAK, HSE06 and r²SCAN with spin–orbit coupling the sheets are the program's coarser ones, since the run with the usual ones failed. The Hall tensors for assumed scattering in r²SCAN, PBEsol, LAK, HSE06 and r²SCAN with spin–orbit coupling, at 295 K, and any bands' parts of them, come instead from further runs, in which our own code summed the weak-field limit of Chambers's formula over the sheets' triangles, with no orbits. Those sheets were cut at the usual accuracy, though in r²SCAN, PBEsol, LAK, HSE06 and r²SCAN with spin–orbit coupling without the program's optional refinement.", "definitions": "The Hall tensor R is that of E = (R B) × J, and is negative for electrons. Its mean is a third of its trace. The Hall density is 1/|eR|, from that mean, and counts the carriers only for a single round pocket. ρλ is the resistivity times an equal path, and its mean is that of the mean conductivity. The Hall mobility is the size of the mean R over the mean resistivity, so in an anisotropic metal it mixes directions. It's left out where the anisotropy is extreme, or puts it above the mobility for every choice of axes. The ballistic conductance is per area of the named plane. x lies along a, y in the plane of a and b, and z at right angles to both.", "tests": "Our tests, as shares of a Hall tensor's largest component (or of 0.5e-10 m³/C, if that is more), for assumed scattering: in the main method, finer meshes and sheets moved about 4,000 metals' tensors at 0 K by a median 0.3%, about one in 100 by over 10%, and the worst by 56%. Our own sum over the triangles stands in for the orbits where the usual sheets failed, where ρλ differs over tenfold between directions, or where the tensors at 0 and 295 K lie very far apart. In PBEsol, VASP with BoltzTraP2 repeated 131 cells of up to 8 atoms within a median 2.5% for equal paths and 5% for equal times, though a tenth were over about 20% off, and the worst 73%. The finer settings moved the mean transverse magnetoresistance at 100 T nm by a median 0.3% of itself and up to 20%, where it's over 0.001%. HSE06's k-mesh is twice as coarse as the others', and neither it nor the phonons' meshes were tested.", "lab_check": "Our Hall coefficients missed their lab check, which was fixed beforehand for equal paths. In 15 nonmagnetic compounds at room temperature, two of them silicides and none an aluminide, the main method's differed from the measured ones by a median 59%, with one sign wrong, and 5 of 14 elements' signs were wrong too. For equal times the compounds' differed by 57%, with no sign wrong. With the phonons' own scattering they differed by 39%, with no sign wrong, in the 14 that gave a value. Most of the measurements are of films or were read off figures, and three doubtful ones were left out. Other studies of three of our worst misses, which we looked for only afterwards, differ from those used by up to tenfold and lie nearer to ours, so these figures may overstate our errors up to twofold.", "doubts": ["Some of these results are doubtful; see the notes after them."], "with_the_phonons'_scattering": "Its phonons weren't calculated, so its stability is unchecked too.", "Hall_coefficient_at_295_K_for_assumed_scattering_1e-10_m3_C": {"r²SCAN": {"equal_mean_free_paths": {"field along a": -2.6, "field along b": -4.56, "field along c": 0.75, "mean": -2.14}, "equal_relaxation_times": {"field along a": -0.405, "field along b": -3.9, "field along c": 4.32, "mean": 0.004}}, "PBEsol": {"equal_mean_free_paths": {"field along a": -2.28, "field along b": -3.02, "field along c": 0.889, "mean": -1.47}, "equal_relaxation_times": {"field along a": -0.542, "field along b": -2.38, "field along c": 4.27, "mean": 0.447}}, "LAK": {"equal_mean_free_paths": {"field along a": -2.98, "field along b": -6.22, "field along c": 1.01, "mean": -2.73}, "equal_relaxation_times": {"field along a": -0.624, "field along b": -5.0, "field along c": 4.36, "mean": -0.42}}, "HSE06": {"equal_mean_free_paths": {"field along a": -3.62, "field along b": -7.43, "field along c": 1.03, "mean": -3.34}, "equal_relaxation_times": {"field along a": -0.189, "field along b": -5.26, "field along c": 4.53, "mean": -0.305}}, "r²SCAN with spin–orbit coupling": {"equal_mean_free_paths": {"field along a": -2.63, "field along b": -4.33, "field along c": 1.08, "mean": -1.96}, "equal_relaxation_times": {"field along a": 0.324, "field along b": -3.85, "field along c": 4.94, "mean": 0.47}}}, "its_mean_for_equal_paths": {"sign": "All 5 methods with a value have it negative, though they share that assumption.", "range_across_methods_1e-10_m3_C": 1.87, "as_percent_of_their_mean_size": 80.0, "equal_times_give_the_opposite_sign_in": ["PBEsol", "r²SCAN with spin–orbit coupling"]}, "from_that_mean": {"r²SCAN": {"sign": "as of electrons", "Hall_density_1e22_per_cm3": 2.92, "Hall_density_per_atom": 0.485, "Hall_mobility_for_each_nm_of_path_cm2_V_s": 1.29}, "LAK": {"sign": "as of electrons", "Hall_density_1e22_per_cm3": 2.29, "Hall_density_per_atom": 0.38, "Hall_mobility_for_each_nm_of_path_cm2_V_s": 1.64}, "HSE06": {"sign": "as of electrons", "Hall_density_1e22_per_cm3": 1.87, "Hall_density_per_atom": 0.311, "Hall_mobility_for_each_nm_of_path_cm2_V_s": 2.0}}, "by_band_in_r²SCAN_for_equal_paths": {"about": "The bands near the Fermi level, upwards in energy, but for those with next to no part. Two that a screw axis sticks together on a face of the zone count as one.", "bands": [{"percent_of_the_conductivity": 40.0, "part_of_the_mean_Hall_coefficient_1e-10_m3_C": 2.46}, {"percent_of_the_conductivity": 56.3, "part_of_the_mean_Hall_coefficient_1e-10_m3_C": -3.52}, {"percent_of_the_conductivity": 3.7, "part_of_the_mean_Hall_coefficient_1e-10_m3_C": -1.07}]}, "magnetoresistance": {"about": "The rise of the resistivity in a field, in % and to no finer than 0.001, for equal paths. It depends only on the field times the path. A mean is over fields and currents along x, y and z. These values have no lab check.", "transverse_mean": {"r²SCAN": {"100 T nm": 2.5, "1000 T nm": 51.0}, "PBEsol": {"100 T nm": 2.4, "1000 T nm": 50.0}, "LAK": {"100 T nm": 2.5, "1000 T nm": 49.0}, "HSE06": {"100 T nm": 2.7, "1000 T nm": 51.0}, "r²SCAN with spin–orbit coupling": {"100 T nm": 3.3, "1000 T nm": 66.0}}, "longitudinal_mean": {"r²SCAN": {"100 T nm": 1.8, "1000 T nm": 32.0}, "PBEsol": {"100 T nm": 1.7, "1000 T nm": 29.0}, "LAK": {"100 T nm": 1.9, "1000 T nm": 32.0}, "HSE06": {"100 T nm": 1.9, "1000 T nm": 32.0}, "r²SCAN with spin–orbit coupling": {"100 T nm": 1.6, "1000 T nm": 25.0}}, "in_r²SCAN_at_100_T_nm": {"field along x": {"current along x": 2.8, "current along y": 2.6, "current along z": 3.2}, "field along y": {"current along x": 2.8, "current along y": 1.2, "current along z": 1.4}, "field along z": {"current along x": 3.1, "current along y": 2.1, "current along z": 1.6}}}, "Fermi_surface": {"r²SCAN": {"rho_lambda_1e-16_ohm_m2": {"along a": 22.2, "along b": 12.1, "along c": 18.8, "mean": 16.6}, "mean_speed_1e5_m_s": 4.49, "ballistic_conductance_1e15_S_m2": {"(001)": 0.416, "(100)": 0.393, "(010)": 0.57, "(110)": 0.53, "(101)": 0.404, "(011)": 0.521, "(111)": 0.499}}, "PBEsol": {"rho_lambda_1e-16_ohm_m2": {"along a": 22.6, "along b": 12.3, "along c": 17.8, "mean": 16.5}, "mean_speed_1e5_m_s": 4.35, "ballistic_conductance_1e15_S_m2": {"(001)": 0.429, "(100)": 0.387, "(010)": 0.56, "(110)": 0.521, "(101)": 0.413, "(011)": 0.521, "(111)": 0.5}}, "LAK": {"rho_lambda_1e-16_ohm_m2": {"along a": 22.1, "along b": 11.9, "along c": 19.8, "mean": 16.7}, "mean_speed_1e5_m_s": 4.49, "ballistic_conductance_1e15_S_m2": {"(001)": 0.402, "(100)": 0.393, "(010)": 0.576, "(110)": 0.536, "(101)": 0.397, "(011)": 0.52, "(111)": 0.498}}, "HSE06": {"rho_lambda_1e-16_ohm_m2": {"along a": 22.5, "along b": 11.8, "along c": 19.7, "mean": 16.7}, "mean_speed_1e5_m_s": 5.68, "ballistic_conductance_1e15_S_m2": {"(001)": 0.403, "(100)": 0.388, "(010)": 0.577, "(110)": 0.537, "(101)": 0.397, "(011)": 0.519, "(111)": 0.498}}, "r²SCAN with spin–orbit coupling": {"rho_lambda_1e-16_ohm_m2": {"along a": 23.3, "along b": 12.4, "along c": 19.4, "mean": 17.2}, "mean_speed_1e5_m_s": 4.35, "ballistic_conductance_1e15_S_m2": {"(001)": 0.401, "(100)": 0.375, "(010)": 0.55, "(110)": 0.511, "(101)": 0.388, "(011)": 0.505, "(111)": 0.484}}}, "at_0_K": {"Hall_coefficient_1e-10_m3_C": {"r²SCAN": {"equal_mean_free_paths": {"field along a": -2.48, "field along b": -4.1, "field along c": 0.63, "mean": -1.99}, "equal_relaxation_times": {"field along a": -0.239, "field along b": -3.74, "field along c": 4.52, "mean": 0.179}}}, "largest_change_of_a_component_with_finer_meshes_and_sheets_in_r²SCAN": {"equal_mean_free_paths": {"1e-10_m3_C": 0.011, "percent_of_the_largest_component": 0.3}, "equal_relaxation_times": {"1e-10_m3_C": 0.007, "percent_of_the_largest_component": 0.1}}}, "copper_calculated_likewise": {"Hall_coefficient_at_295_K_1e-10_m3_C": {"with_the_phonons'_scattering": {"r²SCAN": -0.399, "PBEsol": -0.389, "RPBE": -0.477}, "equal_mean_free_paths": {"r²SCAN": -0.357, "PBEsol": -0.358, "LAK": -0.35, "HSE06": -0.375}, "equal_relaxation_times": {"r²SCAN": -0.452, "PBEsol": -0.453, "LAK": -0.444, "HSE06": -0.472}}, "transverse_magnetoresistance_at_100_T_nm_percent": {"r²SCAN": 0.027, "PBEsol": 0.027, "LAK": 0.027, "HSE06": 0.028}}, "structure_in_r²SCAN": {"conventional_cell": {"lengths_A": [8.3684, 3.8014, 6.2729], "angles_deg": [90.0, 90.0, 90.0]}, "primitive_vectors_A": [[8.3684, 0.0, 0.0], [0.0, 3.8014, 0.0], [0.0, 0.0, 6.2729]], "fractional_sites": [["Ni", 0.1059, 0.25, 0.0106], ["Ni", 0.3941, 0.75, 0.5106], ["Ni", 0.8941, 0.75, 0.9894], ["Ni", 0.6059, 0.25, 0.4894], ["Pd", 0.4145, 0.25, 0.8461], ["Pd", 0.0855, 0.75, 0.3461], ["Pd", 0.5855, 0.75, 0.1539], ["Pd", 0.9145, 0.25, 0.6539], ["Te", 0.3442, 0.25, 0.2614], ["Te", 0.1558, 0.75, 0.7614], ["Te", 0.6558, 0.75, 0.7386], ["Te", 0.8442, 0.25, 0.2386]]}, "notes_on_the_results": {"doubts": ["In HSE06 the program warned of a possible lower state, with a gap or unpaired spins, though true metals can get that warning too. None was searched for."]}, "run_times": ["r²SCAN relaxation of the crystal, with a search for lower electronic states, in our DFT code (12 atoms): 176 s on 32 vCPUs (AMD EPYC).", "r²SCAN Fermi sheets at 295 K, with their orbits in a magnetic field, in our DFT code, in which at least one calculation stopped for want of memory: 208 s on 16 vCPUs (Intel Xeon).", "r²SCAN Fermi sheets at 295 K, with their orbits in a magnetic field, in our DFT code (12 atoms): 58 s on 16 vCPUs (AMD EPYC).", "r²SCAN Fermi sheets at 0 K, with their orbits in a magnetic field, in our DFT code, 2 runs (12 atoms): 58 to 267 s each on 16 vCPUs (AMD EPYC, Intel Xeon).", "PBEsol Fermi sheets at 295 K, with their orbits in a magnetic field, in our DFT code, in which at least one calculation stopped for want of memory: 173 s on 16 vCPUs (Intel Xeon).", "PBEsol Fermi sheets at 295 K, with their orbits in a magnetic field, in our DFT code (12 atoms): 75 s on 16 vCPUs (Intel Xeon).", "LAK Fermi sheets at 295 K, with their orbits in a magnetic field, in our DFT code, in which at least one calculation stopped for want of memory: 169 s on 16 vCPUs (Intel Xeon).", "LAK Fermi sheets at 295 K, with their orbits in a magnetic field, in our DFT code (12 atoms): 100 s on 16 vCPUs (Intel Xeon).", "HSE06 Fermi sheets at 295 K, with their orbits in a magnetic field, in our DFT code, in which at least one calculation stopped for want of memory: 287 s on 16 vCPUs (Intel Xeon).", "HSE06 Fermi sheets at 295 K, with their orbits in a magnetic field, in our DFT code (12 atoms): 124 s on 16 vCPUs (Intel Xeon).", "r²SCAN with spin–orbit coupling Fermi sheets at 295 K, with their orbits in a magnetic field, in our DFT code, in which at least one calculation stopped for want of memory: 299 s on 16 vCPUs (AMD EPYC).", "r²SCAN with spin–orbit coupling Fermi sheets at 295 K, with their orbits in a magnetic field, in our DFT code (12 atoms): 329 s on 16 vCPUs (Intel Xeon).", "r²SCAN Fermi sheets at 295 K, for the sum over their triangles, in our DFT code (12 atoms): 96 s on 16 vCPUs (Intel Xeon).", "PBEsol Fermi sheets at 295 K, for the sum over their triangles, in our DFT code (12 atoms): 74 s on 16 vCPUs (AMD EPYC).", "LAK Fermi sheets at 295 K, for the sum over their triangles, in our DFT code (12 atoms): 56 s on 16 vCPUs (AMD EPYC).", "HSE06 Fermi sheets at 295 K, for the sum over their triangles, in our DFT code (12 atoms): 232 s on 16 vCPUs (Intel Xeon).", "r²SCAN with spin–orbit coupling Fermi sheets at 295 K, for the sum over their triangles, in our DFT code (12 atoms): 292 s on 16 vCPUs (Intel Xeon)."]}